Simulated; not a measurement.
{"series": "Loss of a proton from La(III) with n × chloride, at a net charge of +3 − n", "what_changes": "the number of ligands, n", "about": "These values are gathered from the members' own records, and the series may have further members that aren't given here. A pair of members is compared in the methods that have both. The methods disagree on it if two put it in opposite orders, each by more than any stated margin, and it's otherwise too close to tell if one is within that margin. Signs are counted likewise. A percentage is null where the mean size is within the margin. Agreement between methods doesn't show that they're right.", "quantities": [{"quantity": "pKa, with 12 outer waters", "methods_and_checks": ["Single points in def2-TZVPD and SMD water, with any CCSD(T) in a local approximation (DLPNO) and near its basis limit, on B3LYP-D4's structures and vibrations of the lowest forms that a learned potential proposed, at 25 °C. Any CCSD(T) has ωB97M-V's outer waters. All methods share their arrangements, which scatter by about 6 kJ/mol a solute, so small differences between members may be chance. Against 183 pKa values of complexes and oxoacids that were measured, or follow from measured constants, ωB97M-V's values with 12 outer waters were 1.6 powers of ten off on average (26% of their mean size), with a mean error of −0.3. The other methods' average misses were: PBE0-D3(BJ) 2.2, r²SCAN-D4 2.6, CCSD(T) 2.1 (on 81). Between like-charged cases that differ only in the ion or the ligand, the 1548 changes were off by 55% of their measured mean size, and 90% of the 1221 of a power of ten or more had the right sign. Within one oxidation state, the 563 changes were off by 80% of their measured mean size, and 85% of the 362 of a power of ten or more had the right sign. The check of ωB97M-V, whose marks were 2 powers of ten, 50% and 85%, was missed. "], "members": [{"member": "n = 1", "note": "[LaCl(H₂O)₇]²⁺ ⇌ [LaCl(OH)(H₂O)₆]⁺ + H⁺. Its record lists a doubt.", "ωB97M-V": 10.6, "PBE0-D3(BJ)": 7.7, "r²SCAN-D4": 7.1}, {"member": "n = 2", "note": "[LaCl₂(H₂O)₇]⁺ ⇌ [LaCl₂(OH)(H₂O)₄] + 2 H₂O + H⁺. Its record lists a doubt.", "ωB97M-V": 10.4, "PBE0-D3(BJ)": 6.4, "r²SCAN-D4": 7.7}], "agreement": {"margin": 0.5, "all methods": {"on_each_member's_sign": {"agree": 2, "disagree": 0}, "on_each_pair's_order": {"agree": 0, "disagree": 1}}, "PBE0-D3(BJ) against ωB97M-V": {"on_each_member's_sign": {"agree": 2, "disagree": 0}, "on_each_pair's_order": {"agree": 0, "disagree": 0, "too_close_to_tell": 1}, "mean_difference": -3.45, "mean_absolute_difference_as_percent_of_the_mean_size": 32.9, "mean_absolute_difference_in_changes_between_members_as_percent_of_their_mean_size": null}, "r²SCAN-D4 against ωB97M-V": {"on_each_member's_sign": {"agree": 2, "disagree": 0}, "on_each_pair's_order": {"agree": 0, "disagree": 0, "too_close_to_tell": 1}, "mean_difference": -3.1, "mean_absolute_difference_as_percent_of_the_mean_size": 29.5, "mean_absolute_difference_in_changes_between_members_as_percent_of_their_mean_size": null}}}, {"quantity": "pKa, with no outer waters", "methods_and_checks": ["Single points in def2-TZVPD and SMD water, with any CCSD(T) in a local approximation (DLPNO) and near its basis limit, on B3LYP-D4's structures and vibrations of the lowest forms that a learned potential proposed, at 25 °C. Each species' form was chosen by ωB97M-V, allowing for outer waters, and so needn't be its lowest without them, or in another method. Against 184 pKa values of complexes and oxoacids that were measured, or follow from measured constants, ωB97M-V's values with no outer waters were 3.7 powers of ten off on average (61% of their mean size), with a mean error of −1.6. The other methods' average misses were: PBE0-D3(BJ) 3.7, r²SCAN-D4 3.6, LC-ωPBE-D3(BJ) 3.8, CCSD(T) 4.3 (on 98). Between like-charged cases that differ only in the ion or the ligand, the 1583 changes were off by 91% of their measured mean size, and 87% of the 1256 of a power of ten or more had the right sign. Within one oxidation state, the 564 changes were off by 118% of their measured mean size, and 85% of the 363 of a power of ten or more had the right sign. The check of ωB97M-V, whose marks were 2 powers of ten, 50% and 85%, was missed. "], "members": [{"member": "n = 1", "note": "[LaCl(H₂O)₇]²⁺ + H₂O ⇌ [LaCl(OH)(H₂O)₇]⁺ + H⁺. Its record lists a doubt.", "ωB97M-V": 12.5, "PBE0-D3(BJ)": 14.7, "r²SCAN-D4": 12.4, "LC-ωPBE-D3(BJ)": 16.2}, {"member": "n = 2", "note": "[LaCl₂(H₂O)₇]⁺ ⇌ [LaCl₂(OH)(H₂O)₄] + 2 H₂O + H⁺. Its record lists a doubt.", "ωB97M-V": 11.3, "PBE0-D3(BJ)": 12.9, "r²SCAN-D4": 13.0, "LC-ωPBE-D3(BJ)": 12.8}], "agreement": {"margin": 0.5, "all methods": {"on_each_member's_sign": {"agree": 2, "disagree": 0}, "on_each_pair's_order": {"agree": 0, "disagree": 1}}, "PBE0-D3(BJ) against ωB97M-V": {"on_each_member's_sign": {"agree": 2, "disagree": 0}, "on_each_pair's_order": {"agree": 1, "disagree": 0}, "mean_difference": 1.9, "mean_absolute_difference_as_percent_of_the_mean_size": 16.0, "mean_absolute_difference_in_changes_between_members_as_percent_of_their_mean_size": 50.0}, "r²SCAN-D4 against ωB97M-V": {"on_each_member's_sign": {"agree": 2, "disagree": 0}, "on_each_pair's_order": {"agree": 0, "disagree": 1}, "mean_difference": 0.8, "mean_absolute_difference_as_percent_of_the_mean_size": 7.6, "mean_absolute_difference_in_changes_between_members_as_percent_of_their_mean_size": 150.0}, "LC-ωPBE-D3(BJ) against ωB97M-V": {"on_each_member's_sign": {"agree": 2, "disagree": 0}, "on_each_pair's_order": {"agree": 1, "disagree": 0}, "mean_difference": 2.6, "mean_absolute_difference_as_percent_of_the_mean_size": 21.8, "mean_absolute_difference_in_changes_between_members_as_percent_of_their_mean_size": 183.3}}}]}